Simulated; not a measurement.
{"formula": "Ca2Mn2C3", "space_group": "C2/m", "property": "magnetic ground state among collinear orders", "method": {"name": "r²SCAN", "program": "dft", "known_error": "On metals of V to Ni other than oxides and halides in our tests, it told rightly whether a magnet has a net moment or is an antiferromagnet in 82 of 96, made strong magnets' net moments 14% too large on average, and gave moments to 13 of 22 that have no magnetic order. Its competing phases and elements may have used any of our builds. Put on one zero, their energies agreed within 0.13 meV per atom in nine of ten, but about one magnetic run in fifty ended in another state."}, "notes": ["The moments are spins alone, and a site's is that within a sphere whose radius is about 0.4 of its atom's shortest bond.", "A label such as C1 counts that element's sites, in the structure's order.", "Plain r²SCAN's moments in the antiferromagnetic metals that we tested were about right where the measured ones are large, but 1 to 2 μB too high where those are about 2 μB or less. Plain r²SCAN also gives moments, small or large, to many metals that have no magnetic order."], "caution": "Some of these results are doubtful; see the notes after them.", "structure": {"cell": {"a": 10.203, "b": 3.454, "c": 6.326, "beta": 124.11}, "sites": [["Ca", "4i", 0.4287, 0, 0.6643], ["Mn", "4i", 0.1991, 0, 0.0815], ["C", "2a", 0, 0, 0], ["C", "4i", 0.2057, 0, 0.7774]], "relaxed_in": "r²SCAN", "starting_structure": "a calculated one from the Alexandria database"}, "values": {"magnetic_order": "antiferromagnetic", "kind_of_order_is_decided_in_this_method": true, "net_moment_μB_per_formula_unit": 0.0, "site_moments_μB": {"Mn": [1.3, -1.3], "C1": [0.19, -0.19], "C2": [0.04, -0.04]}, "list_of_orders": [{"order": "the ground state's order (spins opposed in all of the Mn–Mn pairs at 2.50 Å, none at 5.11 Å and all at 5.38 Å)", "energy_meV_per_magnetic_atom": -5.5}, {"order": "parallel spins (0.7 μB on Mn)", "energy_meV_per_magnetic_atom": 0}, {"order": "spins opposed in none of the Mn–Mn pairs at 2.50 Å, all at 5.11 Å and all at 5.38 Å (0.6 μB on Mn)", "energy_meV_per_magnetic_atom": 2.2}, {"order": "spins opposed in half of the Mn–Mn pairs at 2.50 Å, half at 5.11 Å and all at 5.38 Å (0.6 μB on Mn)", "energy_meV_per_magnetic_atom": 2.6}]}, "ground_state": {"method": "r²SCAN", "program": "dft", "energy_above_hull_meV_per_atom": 109}, "notes_on_the_results": {"notes": ["By their coarse meshes of k-points, the list's energies can be several meV off.", "Spins are opposed in all of the Mn–Mn pairs at 2.51 Å and in none at 3.45 Å.", "This is the lowest state found from 20 collinear starts. The list's distances and energies, per Mn, are from rougher runs with fewer k-points, on the structure relaxed from parallel spins. With the two compared states relaxed and with the full k-points, this state lies 11.5 meV per Mn below parallel spins. The list leaves out further states, from +3.7 up."]}}